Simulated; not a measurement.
{"formula": "Sr4InGa2", "space_group": "R-3m", "property": "relaxed structure and formation energy", "method": {"name": "r²SCAN", "program": "dft", "known_error": "On alloys and other crystals with few anions or none in our tests, it missed measured formation enthalpies by 0.05 eV per atom and volumes by 1.5% on average. Its competing phases and elements may have used any of our builds. Put on one zero, their energies agreed within 0.13 meV per atom in nine of ten, but about one magnetic run in fifty ended in another state."}, "notes": ["A learned potential took the relaxation's first steps, and DFT finished it. No distortion of lower symmetry was looked for, except any that an order of spins or orbitals brings, so the crystal may be unstable against one.", "The hull is built from a list of measured and predicted phases of these elements, in the same method. Most of those were relaxed by a learned potential and then loosely by DFT, which in a few left the potential's cell as it was.", "The states at the Fermi level are averaged over about 0.1 eV.", "A label such as Sr1 counts that element's sites, in the structure's order.", "The formation energy is relative to fcc Sr (ferromagnetic in r²SCAN, unlike the real metal; the moments lower that metal by about 8 meV per Sr atom), tetragonal In and α-Ga.", "Our list of phases has no other structure of this formula, so none was compared."], "caution": "Some of these results are doubtful; see the notes after them.", "values": {"formation_energy_eV_per_atom": -0.366, "energy_above_hull_meV_per_atom": 107, "cohesive_energy_eV_per_atom": 2.55, "band_gap_eV": 0.0, "states_at_fermi_level_per_eV_per_atom": 0.47, "unenhanced_sommerfeld_coefficient_mJ_per_K2_per_mol_of_atoms": 1.1, "density_g_per_cm3": 4.12, "volume_Å3_per_atom": 34.8, "magnetic_order": "ferrimagnetic", "kind_of_order_is_decided_in_this_method": true, "net_moment_μB_per_formula_unit": 0.94, "dimensions_of_bonding": 3, "is_polar": false, "nearest_neighbours_Å": {"Sr–Ga": 3.37, "Sr–In": 3.43}, "neighbours": {"Sr1": "4 Ga (1 at 3.42 and 3 at 3.44 Å), 1 In at 3.44 Å and 6 Sr (3 at 3.90 and 3 at 3.91 Å)", "Sr2": "4 Ga (3 at 3.37 and 1 at 3.43 Å), 3 In at 3.43 Å and 6 Sr (3 at 3.91 and 3 at 4.02 Å)", "In": "8 Sr (6 at 3.43 and 2 at 3.44 Å)", "Ga": "8 Sr at 3.37 to 3.44 Å"}, "shortest_distances_of_other_pairs_Å": {"In–Ga": 3.9}, "lowest_mixture_of_other_formulas": [{"formula": "Sr8Ga7", "space_group": "P2_13", "share_of_atoms": 0.612, "formation_energy_eV_per_atom": -0.481, "structure_is_from": "the Materials Project"}, {"formula": "Sr3In2", "space_group": "C2/c", "share_of_atoms": 0.284, "formation_energy_eV_per_atom": -0.484, "structure_is_by_analogy": true}, {"formula": "Sr28In11", "space_group": "Imm2", "share_of_atoms": 0.104, "formation_energy_eV_per_atom": -0.388, "structure_is_from": "the Materials Project"}], "energy_above_that_mixture_meV_per_atom": 107}, "structure": {"cell": {"a": 5.565, "c": 27.245}, "sites": [["Sr", "6c", 0, 0, 0.1262], ["Sr", "6c", 0, 0, 0.3777], ["In", "3a", 0, 0, 0], ["Ga", "6c", 0, 0, 0.2519]], "relaxed_in": "r²SCAN", "before_relaxation": {"source": "a calculated one from the Alexandria database", "space_group": "R-3m", "cell": {"a": 5.586, "c": 27.311}, "sites": [["Sr", "6c", 0, 0, 0.1264], ["Sr", "6c", 0, 0, 0.3779], ["In", "3a", 0, 0, 0], ["Ga", "6c", 0, 0, 0.2526]]}}, "notes_on_the_results": {"notes": ["DFT often gives a metal weak moments that the real one lacks, so this one's may not be real."]}, "run_times": {"relaxation_and_ground_state": ["The learned potential PET-MAD, first guess at the structure, which DFT may not use (7 atoms): 15 s on 4 vCPUs (AMD EPYC).", "r²SCAN single point, 7 runs (7 atoms): from 8 s (196 k-points, light settings) to 37 s (196 k-points, spin-polarised, light settings) on 4 vCPUs, summing to 2.3 min.", "r²SCAN single point, 6 runs (14 atoms, spin-polarised, light settings): from 7 s (98 k-points) to 18 s (100 k-points) on 16 vCPUs (AMD EPYC), summing to 79 s.", "r²SCAN relaxation (7 atoms, 196 k-points, spin-polarised, 4 steps): 17 s on 16 vCPUs (AMD EPYC).", "r²SCAN single point with band energies (7 atoms, 392 k-points, bands at 98 k-points, spin-polarised): 17 s on 16 vCPUs (AMD EPYC).", "Together these used 40 vCPU-minutes."]}}